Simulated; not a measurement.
{"formula": "CaCu2V2O8", "space_group": "P2_1/c", "property": "magnetic ground state among collinear orders", "method": {"name": "r²SCAN+U (U = 3 eV on Cu and 1 eV on V)", "program": "dft", "known_error": "It can choose the wrong order, or give one to a crystal that really has none, and on three antiferromagnets of divalent Cu in our tests, r²SCAN with a U made the strongest coupling 1.3 to 1.9 times the measured one. Its competing phases and elements may have used any of our builds. Put on one zero, their energies agreed within 0.13 meV per atom in nine of ten, but about one magnetic run in fifty ended in another state."}, "notes": ["The moments are spins alone, and a site's is that within a sphere whose radius is about 0.4 of its atom's shortest bond.", "A label such as Cu1 counts that element's sites, in the structure's order.", "In our tests on ten oxides and oxychlorides of divalent Cu, the gap in r²SCAN with a U missed measured ones by 0.4 eV on average, and was from 1.0 too narrow to 0.4 too wide."], "caution": "Some of these results are doubtful; see the notes after them.", "structure": {"cell": {"a": 6.526, "b": 8.666, "c": 12.054, "beta": 96.53}, "sites": [["Ca", "4e", 0.159, 0.1724, 0.4813], ["Cu", "4e", 0.246, 0.6813, 0.8499], ["Cu", "4e", 0.4026, 0.0541, 0.8624], ["V", "4e", 0.0814, 0.0361, 0.1686], ["V", "4e", 0.3899, 0.5951, 0.1384], ["O", "4e", 0.0125, 0.2232, 0.1315], ["O", "4e", 0.113, 0.0911, 0.8818], ["O", "4e", 0.1237, 0.0212, 0.3109], ["O", "4e", 0.1799, 0.5931, 0.0439], ["O", "4e", 0.3048, 0.506, 0.6161], ["O", "4e", 0.3362, 0.6305, 0.2761], ["O", "4e", 0.452, 0.2351, 0.403], ["O", "4e", 0.5171, 0.5884, 0.8715]], "relaxed_in": "r²SCAN+U (U = 3 eV on Cu and 1 eV on V)", "starting_structure": "a calculated one from the Materials Project"}, "values": {"magnetic_order": "antiferromagnetic", "kind_of_order_is_decided_in_this_method": false, "net_moment_μB_per_formula_unit": 0.0, "site_moments_μB": {"Cu1": [0.71, -0.71], "Cu2": [0.69, -0.69], "O1": [0.05, -0.05], "O2": [0.06, -0.06], "O3": [0.04, -0.04], "O5": [0.06, -0.06], "O6": [0.09, -0.09], "O7": [0.04, -0.04], "O8": [0.04, -0.04]}, "list_of_orders": [{"order": "the ground state's order (spins opposed in none of the Cu1–Cu2 pairs at 3.39 Å, all of the Cu2–Cu2 pairs at 3.54 Å, all of the Cu1–Cu2 pairs at 3.79 Å and all at 4.55 Å)", "energy_meV_per_magnetic_atom": -1.3}, {"order": "spins opposed in none of the Cu1–Cu2 pairs at 3.39 Å, none of the Cu2–Cu2 pairs at 3.54 Å, all of the Cu1–Cu2 pairs at 3.79 Å and none at 4.55 Å", "energy_meV_per_magnetic_atom": -1.2}, {"order": "spins opposed in 1/4 of the Cu1–Cu2 pairs at 3.39 Å, half of the Cu2–Cu2 pairs at 3.54 Å, 3/4 of the Cu1–Cu2 pairs at 3.79 Å and 3/4 at 4.55 Å", "energy_meV_per_magnetic_atom": -0.9}, {"order": "spins opposed in all of the Cu1–Cu2 pairs at 3.39 Å, none of the Cu2–Cu2 pairs at 3.54 Å, none of the Cu1–Cu2 pairs at 3.79 Å and all at 4.55 Å", "energy_meV_per_magnetic_atom": -0.2}, {"order": "parallel spins", "energy_meV_per_magnetic_atom": 0}]}, "ground_state": {"method": "r²SCAN+U", "program": "dft", "energy_above_hull_meV_per_atom": 17}, "notes_on_the_results": {"notes": ["By their coarse meshes of k-points, the list's energies can be several meV off.", "The magnetic order is undecided, since the lowest states are too close to rank with confidence. One of them has a net moment of 0.5 μB per formula unit, and the values are for another. Spins are parallel out to 3.39 Å, and opposed in all of the Cu2–Cu2 pairs at 3.54 Å and in all of the Cu1–Cu2 pairs at 3.79 Å. The spins form alternating (001) layers, 2.5 to 3.4 Å apart.", "This is the lowest state found from 53 collinear starts. The list's distances and energies, per Cu, are from rougher runs with fewer k-points, on the structure relaxed from parallel spins. With the full k-points, and relaxed only where that promised a gain, this state lies 1.3 meV per Cu below parallel spins. Relaxing this order promised next to no gain, so its structure is the one to which the parallel start relaxed. The gap depends on the order: in r²SCAN+U and on the same k-points, another state, with a net moment of 0.5 μB per formula unit, has a gap that is 0.06 eV narrower. In the rougher runs, an opposed order at −0.2 meV per Cu has a gap in r²SCAN+U that is 0.23 eV wider than parallel spins'. The list leaves out further states, from −0.8 up.", "The electrons with a U may settle in several states, and this is the lowest that a search found in this cell."]}}